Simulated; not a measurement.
{"step": "CH3C(CH2)CHC(CH2)CH2* + O* → CH3C(CH)CHC(CH2)CH2* + OH*", "face": "Ru(10-15)", "about": "Part of a network of reactions for the thermal atomic layer deposition of Ru on itself. The slab was cut from the crystal at rev-vdW-DF2's lattice (a = 2.711, c = 4.276 Å), and is 7.2 Å thick, with its lowest 50% of atoms held. It has narrow (0001) terraces, between steps of both close-packed sorts. In rev-vdW-DF2's tests of this slab with Cl, CO and an adatom, a finer k-mesh than the energies' moved an energy of adsorption by up to 0.01 eV (0.6%), a wider cell (where the site was the same) by 0.01 eV (0.6%), and more held layers by 0.13 eV (7.0%), where the percentages are of those energies' mean size.", "method": "Plane-wave PAW DFT in our DFT code. rev-vdW-DF2 made the structures and vibrations, from starts that learned potentials proposed, and r²SCAN+rVV10, optB88-vdW and RPBE are single points on those structures. optB88-vdW is close kin to rev-vdW-DF2, so their agreement shows little, and RPBE has no dispersion, so it binds large fragments too weakly. A star marks what is adsorbed. Each fragment is alone in its cell on a clean face, where a film that grows is crowded and rough. Energies are electronic, with no zero-point energy unless they say so. The slab is Ru80, with its lowest 40 atoms held, in a cell of 1.35 nm² by 25 Å, with a dipole correction. Its k-mesh is 2×2 shifted for structures and 3×3 for energies, which are extrapolated from a Gaussian smearing of 0.2 eV. Each energy had a search for lower electronic states. rev-vdW-DF2's also tested for a magnet, and the other methods have spin only where it found one. Wavenumbers are with the slab held still, so by the reduced mass the stretch of a bond to one of its atoms is too low, by up to about half where that atom is much the lighter. Reactants and products are each at their lowest found, and apart, from runs that aren't among those timed here. Atoms count as bonded within 1.22 times the sum of their covalent radii plus 0.1 Å, and hollows of different stacking aren't told apart.", "search": "The learned potential PET-MAD began 18 scans and 40 guesses with the bonds half made, and refined the lowest, which it also tried at 24 other places. Another learned potential climbed from 32 copies of the lowest tops. DFT tried 4 of the lowest paths, and a lower one may exist. Moves between sites and conformers are taken to be faster than the step. One calculator jumped between all these structures, which is the likely cause of any warning on its trajectory's energy.", "known_errors": ["Against 15 barriers of small molecules on Ru, Rh, Ir and NiAl, derived from measurements (three are those of functionals that match molecular beams, one of them RPBE), the mean absolute error was 0.41 eV (46% of the mean size) in rev-vdW-DF2, 0.50 (55%) in r²SCAN+rVV10, 0.35 (39%) in optB88-vdW and 0.16 (18%) in RPBE. On average rev-vdW-DF2 put the 7 from the gas 0.56 eV (77%) too low, the 5 splittings on the surface 0.29 eV (31%) too low and the 3 recombinations 0.28 eV (22%) too high. In rev-vdW-DF2, 29 differences between them of over 0.2 eV (0.87 on average) were 58% off, and 86% had the right sign. So rev-vdW-DF2 missed our pass mark (0.2 eV and 25%, with differences under 50% off and 85% right in sign). RPBE met it. Trends between faces are barely tested. No measured case had a halogen, a precursor or a large ligand, or was on Mo or a silicide.", "A random 162 steps were searched again on PET-MAD alone, about three times as hard and from another seed. In rev-vdW-DF2 its top was over 0.1 eV lower (about 14% of a typical barrier) in 24, and that much higher in 11. Only 10 of the lower ones were converged saddles that lead to the products, and those were at most 0.5 eV lower.", "As a test of the program alone, VASP made r²SCAN+rVV10 single points on the same structures for 1099 steps of smaller fragments without spin. Its barriers differed from our DFT code's by a mean 0.004 eV (0.6% of their mean size), and by at most 0.03."], "outcome": "The top is a saddle that was converged on DFT's forces, with a negative curvature along its mode. DFT relaxations from its two sides gave the structures before and after it. Those could stop at 0.05 eV/Å, so either may be a shelf and no true minimum.", "top_above_the_reactants_eV": {"rev-vdW-DF2": 2.13, "r²SCAN+rVV10": 2.25, "optB88-vdW": 2.17, "RPBE": 2.36, "range": "0.23 eV, 10% of their mean size (0.12 eV without RPBE)"}, "reaction_energy_eV": {"rev-vdW-DF2": 0.48, "r²SCAN+rVV10": 0.59, "optB88-vdW": 0.46, "RPBE": 0.53, "range": "0.13 eV, 25% of their mean size (0.13 eV without RPBE)", "signs": "agree"}, "rates": {"about": "By transition-state theory, at kT/h over the highest in free energy of the top and the two sides, with no tunnelling, diffusion or count of equivalent paths. Where two fragments meet, a constant is per site, and is to be multiplied by both coverages. The adsorbate's atoms vibrate harmonically on a rigid slab, with imaginary modes and those under 50 cm⁻¹ raised to that, which understates the entropy of what is loosely bound.", "°C": [200, 300, 400], "forward": {"rev-vdW-DF2_zero_point_change_to_the_top_eV": -0.2, "rev-vdW-DF2_prefactor_over_the_top_at_300_°C_per_s": "3.0e+12", "log10_rate_constant_per_s": {"rev-vdW-DF2": [-8.2, -4.6, -2.0], "r²SCAN+rVV10": [-9.5, -5.6, -2.9], "optB88-vdW": [-8.7, -4.9, -2.3], "RPBE": [-10.6, -6.5, -3.6], "range": [2.4, 1.9, 1.6], "range_without_RPBE": [1.3, 1.0, 0.9]}}, "backward": {"rev-vdW-DF2_zero_point_change_to_the_top_eV": -0.2, "rev-vdW-DF2_prefactor_over_the_top_at_300_°C_per_s": "4.5e+12", "log10_rate_constant_per_s": {"rev-vdW-DF2": [-2.9, -0.1, 1.8], "r²SCAN+rVV10": [-3.0, -0.2, 1.7], "optB88-vdW": [-3.5, -0.6, 1.4], "RPBE": [-4.7, -1.6, 0.6], "range": [1.8, 1.5, 1.2], "range_without_RPBE": [0.6, 0.5, 0.4]}}}, "in_rev-vdW-DF2": {"apart": {"CH3C(CH2)CHC(CH2)CH2*": "C to 1 Ru (×5); C to 2 Ru", "O*": "O to 2 Ru", "CH3C(CH)CHC(CH2)CH2*": "C to 2 Ru; C to 1 Ru (×4)", "OH*": "O to 2 Ru"}, "along_the_path": {"before": {"eV_against_the_top_on_the_structures_mesh": -1.52, "parting_C11–H12_Å": 1.09, "forming_H12–O18_Å": 2.46, "bonded": "C to 2 Ru (×2); C to 1 Ru (×4); O to 2 Ru"}, "top": {"eV_against_the_top_on_the_structures_mesh": 0.0, "parting_C11–H12_Å": 1.57, "forming_H12–O18_Å": 1.25, "bonded": "C to 1 Ru (×5); C to 2 Ru; H to 1 Ru; O to 2 Ru"}, "after": {"eV_against_the_top_on_the_structures_mesh": -0.93, "parting_C11–H12_Å": 3.09, "forming_H12–O18_Å": 0.97, "bonded": "C to 1 Ru (×4); C to 2 Ru (×2); O to 2 Ru"}}, "at_the_top": {"bonds_to_the_slab_Å": {"C1–Ru(s)": [2.22], "C4–Ru(s)": [2.19], "C5–Ru(s)": [2.25], "C8–Ru(s)": [2.3], "C10–Ru(s)": [2.13], "C11–Ru(s)": [2.15, 2.18], "H12–Ru(s)": [1.89], "O18–Ru(s)": [2.01, 2.05]}, "own_bonds_Å": {"C1–C4": 1.44, "C4–C5": 1.5, "C4–C8": 1.46, "C8–C10": 1.46, "C10–C11": 1.46, "C10–C14": 1.5, "H12–O18": 1.25}, "bader_charge_e": -1.37, "bader_charges_e": {"C1": -0.18, "C4": -0.07, "C5": -0.2, "C8": -0.13, "C10": -0.06, "C11": -0.41, "C14": 0.02, "O18": -0.94}, "work_function_eV": {"clean": 4.87, "with_it": 4.49}, "d_band_centre_of_the_bonded_atoms_when_clean_eV": -1.36, "largest_move_of_a_slab_atom_Å": 0.15, "wavenumbers_cm-1": "1643i 88 113 126 138 139 197 266 298 322 334 339 364 403 436 483 493 532 550 600 636 672 689 745 819 837 882 899 952 980 1005 1058 1072 1094 1179 1240 1268 1303 1314 1342 1385 1411 1417 1419 1475 2719 2877 2899 2947 2989 3003 3008 3012 3091", "structure_Å": "C1 0.00 0.00 1.86; H2 0.81 0.10 2.59; H3 -0.53 -0.96 1.91; C4 -0.78 1.16 1.52; C5 -2.09 0.90 0.85; H6 -2.85 1.69 1.09; H7 -2.49 -0.06 1.22; C8 -0.18 2.46 1.82; H9 0.77 2.37 2.37; C10 -0.72 3.82 1.76; C11 0.29 4.88 1.68; H12 -0.08 6.39 1.85; H13 1.24 4.80 2.23; C14 -2.16 4.18 2.00; H15 -2.35 5.23 1.75; H16 -2.39 4.03 3.07; H17 -2.88 3.57 1.42; O18 -0.24 7.57 1.47; Ru(s) 0.68 0.85 -0.08; Ru(s) -1.65 0.64 -1.34; Ru(s) 0.33 3.64 -0.09; Ru(s) 0.10 6.23 -0.03; Ru(s) -0.20 8.90 -0.03"}}, "run_times": ["a search for a fragment's poses with the learned potential PET-MAD (97 atoms): 947 s on 16 vCPUs (Intel Xeon).", "a search for a step's saddles with the learned potential PET-MAD (98 atoms): 1,335 s on 16 vCPUs (Intel Xeon).", "rev-vdW-DF2 search for a saddle and its ends in our DFT code, with the learned potential PET-MAD choosing the steps, 2 runs (98 atoms): 601 to 1,132 s each on 16 vCPUs (AMD EPYC).", "rev-vdW-DF2 relaxation of a slab in our DFT code (80 atoms): 45 s on 16 vCPUs (AMD EPYC).", "rev-vdW-DF2 single point on a slab in our DFT code, with a search for lower electronic states, 3 runs (80 to 98 atoms): 31 to 467 s each on 16 vCPUs (AMD EPYC).", "r²SCAN+rVV10 single point on a slab in our DFT code, with a search for lower electronic states, 2 runs (80 to 98 atoms): 170 to 246 s each on 16 vCPUs (AMD EPYC).", "optB88-vdW single point on a slab in our DFT code, with a search for lower electronic states, 2 runs (80 to 98 atoms): 45 to 88 s each on 16 vCPUs (AMD EPYC).", "RPBE single point on a slab in our DFT code, with a search for lower electronic states, 2 runs (80 to 98 atoms): 39 to 57 s each on 16 vCPUs (AMD EPYC).", "searches for saddles and their ends with a learned potential, and not DFT (98 atoms): 35 s on one shared H100.", "rev-vdW-DF2 force constants of an adsorbate by finite differences in our DFT code, 3 runs (98 atoms): 1,777 to 3,325 s each on 16 vCPUs (Intel Xeon)."]}